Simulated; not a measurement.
{"formula": "Cu2CdGeTe2Se2", "space_group": "C2", "property": "point defect", "of": {"defect": "Se on Te's site"}, "method": {"name": "r²SCAN+rVV10 supercell at one k-point, searched from several starting structures in PBEsol, corrected for its size, and set against HSE06's band edges", "program": "VASP 6.6.1, with our DFT code for the band edges and the permittivity, and pydefect 0.10.1 for the correction"}, "notes": ["An electron that might trap itself beside it wasn't sought. Only the nearest neighbours are listed, so longer bonds may be left out.", "The remaining notes are on the crystal's structure and ground state.", "The ground state's two gaps alone don't show whether spin–orbit coupling has inverted the bands.", "r²SCAN+rVV10 puts Cu's and Ag's filled d levels too high, so such a compound's gap is typically 0.6 to 1.1 eV too narrow, and can close."], "caution": "Some of these results are doubtful; see the notes after them.", "structure": {"cell": {"a": 12.835, "b": 5.953, "c": 5.943, "beta": 116.65}, "sites": [["Cu", "4c", 0.2498, 0, 0.2764], ["Cd", "2a", 0, 0.4912, 0], ["Ge", "2b", 0, 0.0285, 0.5], ["Te", "4c", 0.1401, 0.7749, 0.8708], ["Se", "4c", 0.1336, 0.2421, 0.3976]], "relaxed_in": "r²SCAN+rVV10", "starting_structure": "a calculated one from the Open Quantum Materials Database"}, "values": {"host_band_gap_eV": 0.79, "stable_charges": [0], "transition_levels": [], "formation_energy_with_fermi_level_at_valence_band_top_eV": {"0": 0.01}, "formation_energy_with_fermi_level_in_mid_gap_eV": 0.01, "growth_for_these_energies": {"favours_the_defect": "most", "chemical_potentials_from_elements_at_0_K_eV": {"Se": -0.37, "Te": 0.0}, "in_equilibrium_with": ["the phases into which the crystal would decompose, in its place", "solid GeTe from Alexandria", "solid Cu₅Ge₂Se₇ (structure by analogy)", "solid Cu₃GeTe₄ (structure by analogy)"]}}, "ground_state": {"method": "r²SCAN+rVV10", "program": "our DFT code", "energy_above_hull_meV_per_atom": 21, "magnetic_order": "none"}, "notes_on_the_results": {"notes": ["Charges from +2 to −2 were calculated, in a supercell of 48 atoms whose images lie 11.0 Å apart. There, at one mean-value k-point, away from Γ, VASP relaxed 15 defect structures with PBEsol, and then, with r²SCAN+rVV10, the best at each charge that the defect held. A relaxation stops, often at its first step in the second functional, once it is predicted to gain under 4 meV more in the first or 8 meV in the second, and that gain is counted. One that runs out of steps may have up to 50 meV left. The size correction (after Kumagai and Oba) uses a static permittivity of 12.5 to 13.6 by axis, from our DFT code's perturbation theory with r²SCAN. That functional gives this crystal a direct gap of only 0.20 eV, so the permittivity is a rough one, from a coarse k-mesh that avoids the points of high symmetry.", "Aligned by the mean electrostatic potential, HSE06's valence-band top lies 0.45 eV below r²SCAN+rVV10's, and its conduction-band bottom 0.15 eV above r²SCAN+rVV10's, whose gap is 0.19 eV with the supercell's settings. These values leave out spin–orbit coupling, which narrows the ground state's gap by 0.07 eV. Unless it is said below, a deep level stays put while those edges move, so its depth changes by that edge's shift.", "The defect is neutral at every Fermi level, with no level in the gap.", "At a charge of 0, it has 2 Cu at 2.42 Å, 1 Ge at 2.45 Å and 1 Cd at 2.69 Å, where Te had 2 Cu at 2.56 Å, 1 Ge at 2.61 Å and 1 Cd at 2.81 Å.", "These energies put the crystal 21 meV per atom above its competing phases of other formulas, which is within the functional's error, so it is taken as level with them, which narrows the chemical potentials' range or fixes them."], "on_the_method": {"known_error": "This sort of defect wasn't checked systematically, but donors' levels deeper than 0.1 eV were 0.4 eV from measured ones on average, and anion vacancies' 0.6 eV; formation energies were 0.5 eV off for Schottky and Frenkel pairs, nearly all in halides, and a like calculation of neutral oxygen vacancies was 0.8 eV off."}}, "run_times": {"this_property": ["Our DFT code, r²SCAN single point, 2 runs (8 atoms): 12 s (48 k-points) and 20 s (200 k-points) on 4 vCPUs (AMD EPYC).", "Our DFT code, r²SCAN single point with band energies (8 atoms, 135 k-points, bands at 179 k-points): 12 s on 16 vCPUs (Intel Xeon).", "Our DFT code, r²SCAN single point with band energies (8 atoms, 135 k-points, bands at 5 k-points): 14 s on 4 vCPUs (AMD EPYC).", "Our DFT code, HSE06 single point with band energies, 2 runs (8 atoms, 75 k-points): 2.1 min (bands at 1 k-point) and 2.5 min (bands at 5 k-points) on 16 vCPUs (AMD EPYC).", "Our DFT code, HSE06 single point (8 atoms, 75 k-points): 99 s on 16 vCPUs (AMD EPYC).", "Our DFT code, r²SCAN single point with band energies (8 atoms, 5×5×5 k-mesh, bands at 4 k-points): 20 s on 4 vCPUs (AMD EPYC).", "Our DFT code, r²SCAN DFPT permittivity and Born charges with their ground state (8 atoms, 42 k-points): 3.2 min on 16 vCPUs (AMD EPYC).", "Our DFT code, r²SCAN DFPT Γ-point phonons with their ground state (8 atoms, 42 k-points): 15 min on 16 vCPUs (AMD EPYC).", "pydefect, finite-size charge corrections, 12 runs: 2 to 3 s each on 4 vCPUs (AMD EPYC), summing to 25 s.", "Its runs, timed or not, include those on the perfect crystal, and any on an element, but not those behind its hull of competing phases."]}}